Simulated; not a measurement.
{"formula": "RbAg2SbS4", "space_group": "I-42m", "property": "effective masses", "method": {"name": "r²SCAN+rVV10 without spin–orbit coupling or phonons, as the bare bands' conductivity masses, averaged over each edge's carriers at 300 K", "program": "The DFT code and BoltzTraP2 26.3.1"}, "notes": ["A carrier's mass is the harmonic mean over directions.", "The distance to the next band is the least at one k-point, among the states within 0.1 eV of the edge.", "Coordinates of k are in the reciprocal axes of the conventional cell.", "The remaining notes are on the crystal's structure and ground state.", "r²SCAN+rVV10 puts Cu's and Ag's filled d levels too high, so such a compound's gap is typically 0.6 to 1.1 eV too narrow, and can close."], "caution": "Some of these results are doubtful; see the notes after them.", "structure": {"cell": {"a": 6.889, "c": 8.542}, "sites": [["Rb", "2a", 0, 0, 0], ["Ag", "4d", 0, 0.5, 0.25], ["Sb", "2b", 0, 0, 0.5], ["S", "8i", 0.1971, 0.1971, 0.3414]], "relaxed_in": "r²SCAN+rVV10", "starting_structure": "a calculated one from the Alexandria database"}, "values": {"electron_mass_mₑ": 0.27, "electron_masses_by_direction_mₑ": {"in the ab plane": 0.25, "along c": 0.32}, "electron_density_of_states_mass_mₑ": 0.26, "effective_density_of_conduction_states_at_300_K_per_cm3": 3.3e+18, "conduction_bottom_at": "Γ", "distance_to_the_next_conduction_band_eV": 2.1, "hole_mass_mₑ": 0.63, "hole_masses_by_direction_mₑ": {"in the ab plane": 0.54, "along c": 0.99}, "hole_density_of_states_mass_mₑ": 0.63, "effective_density_of_valence_states_at_300_K_per_cm3": 1.3e+19, "valence_top_at": "zone-boundary point k = (0, 0, 1)", "distance_to_the_next_valence_band_eV": 1.06}, "ground_state": {"method": "r²SCAN+rVV10", "program": "dft", "energy_above_hull_meV_per_atom": 12, "magnetic_order": "none"}, "notes_on_the_results": {"notes": ["The gap of these bands, 0.67 eV, is well under HSE06's with spin–orbit coupling, 1.36, so a light band's mass is probably too light.", "The remaining notes are on the crystal's structure and ground state.", "Another structure of this formula, a measured one (COD 1509707) in space group P3_221, lies 5 meV per atom below the crystal."], "on_the_method": {"known_error": "These bands' gap is far from HSE06's, which our tests don't cover, and a light band's mass can then be off by a factor of two or more."}}, "run_times": {"this_property": ["r²SCAN+rVV10 single point with band energies, 3 runs (8 atoms, 5×5×5 k-mesh): from 17 s (bands at 40 k-points) to 27 s (bands at 80 k-points) on 4 vCPUs (Intel Xeon), summing to 65 s.", "r²SCAN+rVV10 single point with band energies, 3 runs (8 atoms, 5×5×5 k-mesh): from 15 s to 20 s (both of those: bands at 320 k-points) on 16 vCPUs (Intel Xeon), summing to 53 s.", "BoltzTraP2, band interpolation and Boltzmann transport (8 atoms, 2 bands, 255 irreducible k-points): 10 s on 4 vCPUs (AMD EPYC).", "Together these used 19 vCPU-minutes."]}}